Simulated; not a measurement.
{"formula": "LuNiGa4", "space_group": "Cmcm", "property": "optical response and colour of a metal", "method": {"name": "r²SCAN", "program": "dft", "known_error": "In our tests on 21 metals, its reflectance near 633 nm missed the measured one by 4 percentage points in the median, but by 19 to 28 in copper, TiN and AuAl₂, and in an earlier test by 38 in VN."}, "notes": ["The spectrum is that of independent particles, without local fields or spin–orbit coupling. The free electrons' damping isn't calculated, but taken as 0.1 eV. The transitions between bands are smeared by 0.1 eV, and their lifetimes, which would smooth peaks and dips, are left out.", "A reflectance is a flat surface's at normal incidence, and the colour is that of its mirror reflection in daylight. They and ε are means over polarisations. The film is free-standing and has that mean ε, and the sunlight is AM1.5G. The sphere is far smaller than the wavelength, and a value for a range is a mean over photon energy.", "The lowest plasmon is taken as the first energy at which ε₁ rises through zero with an ε₂ under 2, or under 5 if that zero is sharp. The strongest peak of energy loss can lie far higher. Over 8 eV ε₁ often grazes zero, so the plasmon can be many eV wide, and another zero could have counted. Its energy hasn't been tested against measurement."], "values": {"unscreened_plasma_energy_of_free_electrons_eV": 4.9, "least_unscreened_plasma_energy_over_polarisations_eV": 3.66, "polarisation_of_plasmon_and_onset": "along a", "lowest_plasmon_eV": 14.84, "interband_onset_eV": null, "reflectance_percent": {"450 nm": 61, "550 nm": 62, "633 nm": 62, "650 nm": 62}, "permittivity_at_633_nm": {"ε1": -2.9, "ε2": 29}, "interband_ε2": {"0.5 eV": 69, "0.75 eV": 55, "1 eV": 38, "1.25 eV": 33, "1.5 eV": 35, "2 eV": 29, "3 eV": 18, "5 eV": 7.9}, "plasmonic_quality_−ε1/ε2_at_633_nm": 0.1, "colour_CIELAB": {"L*": 83, "a*": 0, "b*": 1, "C*": 1}, "sunlight_absorbed_by_an_opaque_piece_percent": 35, "daylight_through_a_10_nm_film_percent": 15, "width_of_hyperbolic_range_eV": 0.0, "absorption_of_a_small_sphere_in_water_um2_per_um3": {"400 to 700 nm": 11, "700 to 1350 nm": 3.9}, "mean_interband_ε2_from_800_to_2500_nm": 44}, "structure": {"cell": {"a": 4.008, "b": 14.889, "c": 6.552}, "sites": [["Lu", "4c", 0, 0.378, 0.25], ["Ni", "4c", 0, 0.7249, 0.25], ["Ga", "4a", 0, 0, 0], ["Ga", "4c", 0, 0.5687, 0.25], ["Ga", "8f", 0, 0.1843, 0.0513]], "relaxed_in": "r²SCAN", "starting_structure": "a calculated one from the Materials Project"}, "ground_state": {"method": "r²SCAN", "program": "dft", "energy_above_hull_meV_per_atom": 0, "magnetic_order": "none"}, "notes_on_the_results": {"notes": ["The free electrons' plasma energy is 4.90 eV (5.8 along a, 3.7 along b and 5.0 along c). The plasmon is given for light polarised along a, where the crystal conducts best. With the transitions between bands, the lowest plasmon lies at 14.84 eV, where that polarisation's ε₁ rises through zero and ε₂, with the free electrons' part, is 0.34.", "For light polarised along a, the ε₂ of the transitions between bands is already over 1 at 0.3 eV, the lowest energy that is looked at, so no onset is given. A clear window, in which it stays under 1 just above the plasmon, is looked for only where the plasmon lies under 5 eV.", "At 633 nm, by axis, ε is −5.0 + 22i along a, 2.0 + 38i along b and −5.6 + 28i along c. Depending on the polarisation, it reflects 60% along a, 63% along b and 63% along c, a contrast of 3 points.", "The absorption of a small sphere of it in water has no strong, clear peak between 0.5 and 5 eV, but rises to 63 μm² per μm³ by 5 eV. The sphere's plasmon needs ε₁ near −3.5 and a small ε₂.", "From 0.55 eV to 2.09 eV, ε₁ is negative for one polarisation and positive for another. But to count as hyperbolic it has to be larger in size than ε₂ in both, and no such range is 0.05 eV wide. Within that stretch it comes nearest at 1.23 eV, where ε is −15 + 28i along a, 12 + 40i along b and −7.3 + 35i along c."]}, "run_times": {"this_property": ["r²SCAN single point with independent-particle optics (12 atoms, 360 k-points, 79 empty bands): 51 min on 4 vCPUs (AMD EPYC)."]}}